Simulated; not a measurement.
{"formula": "InCrF4", "space_group": "C2/c", "property": "electronic permittivity and Born charges", "method": {"name": "HSE06 perturbation theory, with the ions held, on the structure from r²SCAN+U (U = 1 eV on Cr), in its magnetic order", "program": "dft", "known_error": "In our tests of HSE06 on 15 magnetic insulators, beside four in which it gave no value or didn't finish, the electronic permittivity was typically 6% from the measured one, and no crystal's mean error was much over 10%, except in two compounds of Eu, whose values were 20 and 51% too high."}, "notes": ["The indices and the reflectance, at normal incidence, hold well below the gap and above the vibrations, and the polarisability is by Clausius and Mossotti's relation. A single permittivity is a mean over directions, and the single index and the reflectance follow from the mean electronic permittivity. The principal indices are listed lowest first, and the birefringence is their spread.", "Tensors have x along a and y in the plane of a and b, and a Born tensor is that of the atom at its site's listed position, with a row for each direction of the field. An element's sites are numbered in the structure's order.", "The structure's stability wasn't tested in HSE06.", "The remaining notes are on the crystal's structure and ground state.", "In our tests on five chlorides and bromides, the gap in r²SCAN with a U was up to 1.5 eV too narrow. We have tested no fluoride, whose gap may be several eV too narrow.", "r²SCAN+U can choose the wrong magnetic order, or give one to a crystal that really has none."], "caution": "Some of these results are doubtful; see the notes after them.", "structure": {"cell": {"a": 13.374, "b": 5.002, "c": 5.362, "beta": 107.07}, "sites": [["In", "4e", 0, 0.2323, 0.25], ["Cr", "4c", 0.25, 0.25, 0], ["F", "8f", 0.1119, 0.3842, 0.9264], ["F", "8f", 0.2099, 0.05, 0.6774]], "relaxed_in": "r²SCAN+U (U = 1 eV on Cr)", "starting_structure": "a calculated one from the Alexandria database"}, "values": {"electronic_permittivity": 3.65, "refractive_index": 1.91, "principal_refractive_indices": [1.815, 1.911, 1.998], "birefringence": 0.184, "reflectance_below_the_gap": 0.098, "electronic_polarisability_Å3_per_formula_unit": 9.59, "electronic_permittivity_tensor": [[3.37, 0, -0.21], [0, 3.65, 0], [-0.21, 0, 3.92]], "born_charges_e": [{"site": "In", "mean": 1.99, "tensor": [[2.02, 0, -0.09], [0, 2.32, 0], [-0.11, 0, 1.64]]}, {"site": "Cr", "mean": 3.59, "tensor": [[3.97, -0.06, 0.05], [-0.14, 3.39, 0.3], [-0.01, -0.01, 3.43]]}, {"site": "F1", "mean": -1.53, "tensor": [[-2.07, 0.47, -0.11], [0.61, -1.5, 0.39], [-0.07, 0.45, -1.02]]}, {"site": "F2", "mean": -1.26, "tensor": [[-0.92, 0.24, 0.13], [0.23, -1.35, -0.74], [0.13, -0.73, -1.52]]}]}, "ground_state": {"method": "r²SCAN+U", "program": "dft", "energy_above_hull_meV_per_atom": 0, "magnetic_order": "antiferromagnetic"}, "notes_on_the_results": {"notes": ["Those differ slightly, which adds to the error of any difference between the runs, and can by itself fail a check.", "The field's first k-mesh was too coarse, so HSE06's response is from a finer one.", "Where the gap without exact exchange is narrow or closed, as it is here, HSE06's electronic permittivity can be far off."]}, "run_times": {"this_property": ["HSE06 single point (12 atoms, 48 k-points, spin-polarised): 30 s on 16 vCPUs (AMD EPYC).", "HSE06 DFPT permittivity and Born charges with their ground state (12 atoms, 48 k-points, spin-polarised): 20 min on 32 vCPUs (AMD EPYC).", "PBEsol+U single point (12 atoms, 60 k-points, spin-polarised): 11 s on 4 vCPUs (AMD EPYC).", "PBEsol+U single point (12 atoms, 243 k-points, spin-polarised): 15 s on 16 vCPUs (AMD EPYC).", "PBEsol+U single point with band energies, 2 runs (12 atoms, 243 k-points, spin-polarised): 12 s (bands at 7 k-points) and 22 s (bands at 192 k-points) on 16 vCPUs (AMD EPYC).", "HSE06 DFPT permittivity and Born charges with their ground state (12 atoms, 243 k-points, further k-points of its own for the field's response, spin-polarised): 24 min on 32 vCPUs (AMD EPYC).", "Together these used 24 vCPU-hours."]}}